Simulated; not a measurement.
{"formula": "Ba2LaTaO6", "space_group": "C2/m", "property": "electric field gradients and quadrupole couplings", "method": {"name": "r²SCAN", "program": "dft", "known_error": "In our tests on 74 crystals, 83 quadrupole couplings of various elements lay typically 10% from the measured ones, and within 25% four times in five, though small ones can be far off."}, "notes": ["The gradients are for atoms at rest. Vzz is the tensor's principal value of largest size. A coupling is the size of eQVzz/h, for the isotope's tabulated quadrupole moment Q (Stone, IAEA, INDC(NDS)-0833, 2021). A site's number counts its element's sites in the structure's order.", "Spin–orbit coupling is left out, which can move the gradients at and beside Ta. In our tests it moved some heavy elements' by next to nothing, and Bi's in Bi₂Se₃ by over half.", "The remaining notes are on the crystal's structure and ground state.", "In a wide-gap oxide of Ti, V, Nb, Ta, Mo or W, the gap in r²SCAN is typically 0 to 15% below the measured edge of absorption, by our tests."], "caution": "Some of these results are doubtful; see the notes after them.", "structure": {"cell": {"a": 10.533, "b": 6.095, "c": 6.169, "beta": 125.15}, "sites": [["Ba", "4i", 0.2479, 0, 0.7412], ["La", "2a", 0, 0, 0], ["Ta", "2d", 0, 0.5, 0.5], ["O", "4i", 0.2738, 0, 0.2024], ["O", "8j", 0.0394, 0.269, 0.3145]], "relaxed_in": "r²SCAN", "starting_structure": "a calculated one from the Materials Project"}, "values": {"sites": {"Ba": {"Vzz_1e21_V_per_m2": -6.27, "asymmetry": 0.71, "isotope": "137Ba", "quadrupole_coupling_size_MHz": 35.8, "highest_NQR_line_MHz": 19.3}, "La": {"Vzz_1e21_V_per_m2": -5.1, "asymmetry": 0.66, "Vzz_axis": "at 46° to its shortest bond (to O)", "isotope": "139La", "quadrupole_coupling_size_MHz": 25.4, "highest_NQR_line_MHz": 5.19}, "Ta": {"Vzz_1e21_V_per_m2": -1.98, "asymmetry": 0.79, "isotope": "181Ta", "quadrupole_coupling_size_MHz": 152, "highest_NQR_line_MHz": 30.4}, "O1": {"Vzz_1e21_V_per_m2": -1.19, "asymmetry": 0.99, "isotope": "17O", "quadrupole_coupling_size_MHz": 0.739, "highest_NQR_line_MHz": 0.196}, "O2": {"Vzz_1e21_V_per_m2": -1.23, "asymmetry": 0.37, "isotope": "17O", "quadrupole_coupling_size_MHz": 0.762, "highest_NQR_line_MHz": 0.223}}}, "ground_state": {"method": "r²SCAN", "program": "dft", "energy_above_hull_meV_per_atom": 0, "magnetic_order": "none"}, "notes_on_the_results": {"notes": ["Where the asymmetry is near 1, Vzz's sign and axis say little."]}, "run_times": {"this_property": ["r²SCAN single point with electric field gradients (10 atoms, 6×6×6 k-mesh): 8 s on 4 vCPUs (AMD EPYC)."]}}